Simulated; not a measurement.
{"step": "Si3H8* → SiH3SiHSiH3* + H*", "covered_by": "Me-amd*, 5 in the cell, or 3.2 a nm²", "abbreviations": {"Me-amd": "N,N'-dimethylacetamidinate, C4H9N2"}, "face": "CoSi(100)", "about": "Part of a network of reactions for the thermal atomic layer deposition of CoSi on itself. The slab was cut from the crystal at rev-vdW-DF2's lattice (a = 4.419 Å), and is 7.5 Å thick, with its lowest 50% of atoms held and Co and Si outermost. In rev-vdW-DF2 it had the lowest surface energy, by only 1 to 3%, of 29 endings of 6 low-index faces that aren't polar, each in its smallest cell, at chemical potentials midway between those of the film's equilibria with its two neighbouring solids. In rev-vdW-DF2's tests of this slab with Cl, CO and an adatom, a finer k-mesh than the energies' moved an energy of adsorption by up to 0.008 eV (0.5%), a wider cell (where the site was the same) by 0.005 eV (0.3%), and more held layers by 0.01 eV (0.7%), where the percentages are of those energies' mean size. The clean slab has no moment in rev-vdW-DF2, but r²SCAN+rVV10 has a magnetic state that is 20 meV an atom lower, which isn't used.", "method": "Plane-wave PAW DFT in our DFT code. rev-vdW-DF2 made the structures and vibrations, from starts that learned potentials proposed, and r²SCAN+rVV10, optB88-vdW and RPBE are single points on those structures. optB88-vdW is close kin to rev-vdW-DF2, so their agreement shows little. RPBE has no dispersion, so it binds large fragments too weakly, to the slab and to each other. A star marks what is adsorbed. Energies are electronic, with no zero-point energy unless they say so. PET-MAD ran with D3 dispersion. The slab is Co64Si64, with its lowest 64 atoms held, in a cell of 1.56 nm² by 25 Å, with a dipole correction. Its k-mesh is 2×2 shifted for structures and 2×2 shifted for energies, which are extrapolated from a Gaussian smearing of 0.2 eV. Each energy had a search for lower electronic states. rev-vdW-DF2's also tested for a magnet, and the other methods have spin only where it found one. In a bond or a structure the slab's atoms are marked (s) and the layer's (l), and z is from the slab's highest atom under the layer alone. Atoms count as bonded within 1.22 times the sum of their covalent radii plus 0.1 Å, and hollows of different stacking aren't told apart. Wavenumbers are with the slab held still, so by the reduced mass the stretch of a bond to one of its atoms is too low, by up to about half where that atom is much the lighter. The layer is held still too, so the stretch of a heavy atom's bond to one of its light atoms can be several times too low. The layer's copies are spectators, and whatever the equation names is added to them. Every structure has that same count, which stay whole on the slab but are arranged anew, and its energy is taken against the layer alone, as its own search arranged it, which needn't be the lowest way. What is added can squeeze the spectators into the rest of a small cell, which can cost more than on a wide face at this coverage. Only a metal atom that is added, bare or in a complex, may bond to spectators, and not if one of its ligands is their like. Any other bond to one counts as another species, and so as another step. Whether such a layer would form, or last at a process's temperature, isn't tested here. Each reactant and product is at its lowest found, in a cell of its own with the whole layer. But Si3H8* was sought by landing the free molecule, so a lower form may lie behind a barrier. A path may pass through such a form, and the values still count from the given one.", "the_layer_alone_in_rev-vdW-DF2": {"copies_by_their_bonds": {"N to 1 Co; N to 1 Si": 5}}, "search": "The learned potential PET-MAD began 18 scans and 40 guesses with the bonds half made, tried tops in 64 further arrangements of the spectators, and refined the lowest. Another search began from a low pose of Si3H8* that DFT had relaxed. DFT tried only the lowest few paths, and a lower one may exist. Moves between sites, of the spectators too, are taken to be faster than the step.", "known_errors": ["Against 15 barriers of small molecules on Ru, Rh, Ir and NiAl, derived from measurements (three are those of functionals that match molecular beams, one of them RPBE), the mean absolute error was 0.41 eV (46% of the mean size) in rev-vdW-DF2, 0.50 (55%) in r²SCAN+rVV10, 0.35 (39%) in optB88-vdW and 0.16 (18%) in RPBE. On average rev-vdW-DF2 put the 7 from the gas 0.56 eV (77%) too low, the 5 splittings on the surface 0.29 eV (31%) too low and the 3 recombinations 0.28 eV (22%) too high. In rev-vdW-DF2, 29 differences between them of over 0.2 eV (0.87 on average) were 58% off, and 86% had the right sign. So rev-vdW-DF2 missed our pass mark (0.2 eV and 25%, with differences under 50% off and 85% right in sign). RPBE met it. Trends between faces are barely tested. No measured case had a halogen, a precursor or a large ligand, or was on Mo or a silicide.", "That check is of clean faces. Among spectators only two values were checked, water's binding among O on Ru and CO's barrier to burning among O on Rh (with 0.44 of a layer, against the measured 0.5), and the mean absolute error was 0.18 eV (20% of the mean size) in rev-vdW-DF2, 0.33 (37%) in r²SCAN+rVV10, 0.18 (21%) in optB88-vdW and 0.27 (30%) in RPBE. These are too few for a pass.", "A lower arrangement may exist. A fragment that is no step's reactant has seldom had such a start.", "Of 161 random states and tops on covered faces, a search twice as long from another seed found one lower by over 0.1 eV for 29 (18%), by 1.12 eV at most, and only a higher one for 25. It found one for 1 of the 2 that had none.", "In 14 random cases with no spin in the narrower cells, VASP's r²SCAN+rVV10 gave the saddles' heights over their two ends within 0.008 eV of this program's on average (1.0% of their mean size), and 0.04 eV at worst."], "outcome": "The top is a saddle that was converged on DFT's forces, with a negative curvature along its mode. DFT relaxations from its two sides gave the structures before and after it. Those could stop at 0.05 eV/Å, so either may be a shelf and no true minimum.", "top_above_the_reactants_eV": {"covered": {"rev-vdW-DF2": 1.19, "r²SCAN+rVV10": 0.75, "optB88-vdW": 1.6, "RPBE": 2.51, "range": "1.76 eV, 116% of their mean size (0.85 eV without RPBE)"}, "clean": {"rev-vdW-DF2": 0.29, "r²SCAN+rVV10": 0.31, "optB88-vdW": 0.31, "RPBE": 0.31}}, "top_above_the_free_molecule_eV": {"covered": {"r²SCAN+rVV10": -0.31, "optB88-vdW": 0.72, "RPBE": 3.49, "signs": "differ"}, "clean": {"rev-vdW-DF2": -3.18, "r²SCAN+rVV10": -3.7, "optB88-vdW": -2.84, "RPBE": -1.79}}, "top_above_the_products_eV": {"covered": {"rev-vdW-DF2": 0.62, "r²SCAN+rVV10": 0.39, "optB88-vdW": 1.01, "RPBE": 1.36, "range": "0.97 eV, 115% of their mean size (0.62 eV without RPBE)"}, "clean": {"rev-vdW-DF2": 0.7, "r²SCAN+rVV10": 0.73, "optB88-vdW": 0.62, "RPBE": 0.69}}, "reaction_energy_eV": {"covered": {"rev-vdW-DF2": 0.56, "r²SCAN+rVV10": 0.37, "optB88-vdW": 0.58, "RPBE": 1.15, "range": "0.78 eV, 117% of their mean size (0.21 eV without RPBE)", "signs": "agree"}, "clean": {"rev-vdW-DF2": -0.41, "r²SCAN+rVV10": -0.42, "optB88-vdW": -0.3, "RPBE": -0.38}}, "rise_of_the_top_from_the_clean_face_eV": {"rev-vdW-DF2": 3.51, "r²SCAN+rVV10": 3.39, "optB88-vdW": 3.56, "RPBE": 5.28, "range": "1.89 eV, 48% of their mean size (0.17 eV without RPBE)", "signs": "agree"}, "entrance": "PET-MAD pressed the molecule through the layer onto the slab and lifted it off in several ways, and DFT relaxed only the highest point of the lowest one or two, with the height of its centre held and springs that keep its bonds from stretching far, which can raise it. A point whose layer then moved by over 0.8 Å is passed over, so the easiest way in may be lower. It lay 6.1 Å from the slab, and at -0.22 eV against the free molecule in rev-vdW-DF2. So no clear barrier over the gas was seen, but the potential may hide one further in. The layer moved by up to 0.5 Å in that relaxation, so a point further in may lie higher.", "rates": {"about": "By transition-state theory, at kT/h over the highest in free energy of the top and the two sides, with no tunnelling, diffusion or count of equivalent paths. Where two fragments meet, a constant is per site, and is to be multiplied by both coverages. The adsorbate's atoms vibrate harmonically on a rigid slab, with imaginary modes and those under 50 cm⁻¹ raised to that, which understates the entropy of what is loosely bound. They leave out the layer's own vibrations and the entropy of its arrangements.", "°C": [200, 300, 400], "forward": {"rev-vdW-DF2_zero_point_change_to_the_top_eV": -0.04, "rev-vdW-DF2_prefactor_over_the_top_at_300_°C_per_s": "1.0e+11", "log10_rate_constant_per_s": {"rev-vdW-DF2": [-1.1, 1.0, 2.5], "r²SCAN+rVV10": [3.5, 4.8, 5.7], "optB88-vdW": [-5.5, -2.6, -0.6], "RPBE": [-15.2, -10.6, -7.4], "range": [18.7, 15.4, 13.1], "range_without_RPBE": [9.0, 7.4, 6.3]}}, "backward": {"rev-vdW-DF2_zero_point_change_to_the_top_eV": -0.02, "rev-vdW-DF2_prefactor_over_the_top_at_300_°C_per_s": "4.3e+11", "log10_rate_constant_per_s": {"rev-vdW-DF2": [5.2, 6.3, 7.1], "r²SCAN+rVV10": [7.7, 8.4, 8.8], "optB88-vdW": [1.1, 2.9, 4.2], "RPBE": [-2.7, -0.2, 1.6], "range": [10.4, 8.6, 7.2], "range_without_RPBE": [6.6, 5.5, 4.6]}}, "from_the_gas": {"about": "Of an ideal gas that is trapped at every collision, and then either leaves or takes this step, on 15 sites a nm². It assumes a free way to where the path begins, which may be a ready hole in the layer, so the real chance may be orders of magnitude lower.", "collisions_per_site_and_s_at_10_Pa": [8400.0, 7600.0, 7000.0], "log10_chance_per_collision_if_the_way_in_is_free": {"rev-vdW-DF2": [-10.8, -10.1, -9.6], "r²SCAN+rVV10": [-4.0, -4.5, -4.9], "optB88-vdW": [-15.0, -13.6, -12.6], "RPBE": [-44.4, -37.9, -33.3], "range": [40.4, 33.4, 28.4], "range_without_RPBE": [11.0, 9.1, 7.7]}}}, "in_rev-vdW-DF2": {"apart": {"Si3H8*": "Si to 1 Co and 1 Si; H to 1 Co", "H*": "H to 1 Co", "SiH3SiHSiH3*": "Si to 1 Co and 1 Si; H to 1 Co"}, "along_the_path": {"before": {"eV_against_the_top_on_the_structures_mesh": -0.22, "parting_Si5–H7_Å": 1.79, "bonded": "Si to 1 Co and 1 Si (×3); H to 1 Co (×3)"}, "top": {"eV_against_the_top_on_the_structures_mesh": 0.0, "parting_Si5–H7_Å": 2.65, "bonded": "Si to 1 Co; H to 1 Co (×3); Si to 1 Co and 1 Si (×2)"}, "after": {"eV_against_the_top_on_the_structures_mesh": -0.08, "parting_Si5–H7_Å": 2.99, "bonded": "Si to 1 Co; H to 1 Co (×2); Si to 1 Co and 1 Si (×2); H to 2 Co"}}, "at_the_top": {"bonds_to_the_slab_Å": {"Si1–Co(s)": [2.32], "H4–Co(s)": [1.51], "Si5–Co(s)": [2.25], "Si5–Si(s)": [2.5], "H7–Co(s)": [1.51], "Si8–Co(s)": [2.35], "Si8–Si(s)": [2.38], "H11–Co(s)": [1.52]}, "own_bonds_Å": {"Si1–H2": 1.52, "Si1–H3": 1.5, "Si1–H4": 1.84, "Si1–Si5": 2.38, "Si5–H6": 1.52, "Si5–Si8": 2.55, "Si8–H9": 1.51, "Si8–H10": 1.47, "Si8–H11": 1.82}, "bader_charge_e": -0.41, "bader_charges_e": {"Si1": 1.53, "Si5": 0.67, "Si8": 1.46}, "work_function_eV": {"the_layer_alone": 2.56, "with_it": 2.88}, "wavenumbers_cm-1": "455i 151 161 175 207 241 256 304 350 369 385 403 474 499 542 555 589 598 619 718 769 780 831 924 932 1879 1896 1923 1950 1973 2050 2095 2291", "to_the_nearest_spectators_Å": ["H7–H(l) 2.07", "Si8–H(l) 2.49", "Si1–H(l) 2.71"], "structure_Å": "Si1 0.00 0.00 1.86; H2 -0.78 -0.05 3.17; H3 1.22 -0.80 2.23; H4 -1.34 -1.12 1.28; Si5 1.06 2.12 1.71; H6 1.76 2.56 2.99; H7 3.44 2.51 0.61; Si8 -0.75 3.92 1.83; H9 -0.28 4.41 3.18; H10 -1.99 3.17 2.12; H11 -1.04 5.66 1.42; Co(s) -0.93 -0.75 -0.12; Si(s) 0.10 3.27 -0.30; Co(s) 2.20 2.27 -0.23; Co(s) -0.95 5.32 -0.05; H(l) 3.98 0.97 1.89; H(l) -2.24 5.31 3.26; H(l) -2.42 1.20 2.08"}}, "notes": ["Some of the clean face's values are from a cell of another width.", "The clean face's top is no saddle.", "In RPBE the reactant lies above the free molecule at this structure, so barriers and rates from that state mean little there."], "doubts": ["Some of these results are doubtful; see the notes after them."], "notes_on_the_results": {"doubts": ["On PET-MAD 20 of 56 starts of Si3H8* broke up, so it may split where it reaches the slab, as most of those starts put it in a ready hole in the layer. Its state is only the lowest that stayed whole.", "In rev-vdW-DF2 2 of 4 starts of Si3H8* on the clean face didn't stay as they were. The lowest of those became SiH3SiH2SiH2* + H*, 0.19 eV above the given state, which may be short-lived.", "On PET-MAD 58 of 112 starts of Si3H8* on the clean face broke up, so it may split as it lands. Its state is only the lowest that stayed whole."]}, "run_times": ["a search for a fragment's layers with the learned potential PET-MAD (248 atoms): 10,028 s on 16 vCPUs (AMD EPYC).", "anneals by molecular dynamics, and relaxations with a learned potential, and not DFT (203 atoms): 44 s on one shared H100.", "relaxations with a learned potential, and not DFT (203 atoms): 2 s on one shared H100.", "rev-vdW-DF2 relaxation of a slab in our DFT code, 4 runs (203 atoms): 464 to 829 s each on 16 vCPUs (AMD EPYC).", "rev-vdW-DF2 single point on a slab in our DFT code, with a search for lower electronic states, 4 runs (203 to 214 atoms): 195 to 2,764 s each on 16 vCPUs (AMD EPYC, Intel Xeon).", "a search for a fragment's poses with the learned potential PET-MAD (139 atoms): 1,536 s on 16 vCPUs (AMD EPYC).", "a search for a step's saddles with the learned potential PET-MAD, 3 runs (139 to 214 atoms): 1,199 to 5,796 s each on 16 vCPUs (AMD EPYC, Intel Xeon).", "a search for a fragment's poses among spectators with the learned potential PET-MAD (214 atoms): 3,127 s on 16 vCPUs (AMD EPYC).", "rev-vdW-DF2 search for a saddle and its ends in our DFT code, with the learned potential PET-MAD choosing the steps, 2 runs (214 atoms): 1,525 to 1,549 s each on 16 vCPUs (Intel Xeon).", "r²SCAN+rVV10 single point on a slab in our DFT code, with a search for lower electronic states, 2 runs (203 to 214 atoms): 305 to 494 s each on 16 vCPUs (AMD EPYC, Intel Xeon).", "optB88-vdW single point on a slab in our DFT code, with a search for lower electronic states, 2 runs (203 to 214 atoms): 55 to 65 s each on 16 vCPUs (AMD EPYC).", "RPBE single point on a slab in our DFT code, with a search for lower electronic states, 2 runs (203 to 214 atoms): 40 to 135 s each on 16 vCPUs (AMD EPYC, Intel Xeon).", "rev-vdW-DF2 force constants of an adsorbate by finite differences in our DFT code, 2 runs (214 atoms): 900 to 2,101 s each on 16 vCPUs (AMD EPYC, Intel Xeon)."]}